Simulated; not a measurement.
{"reaction": "ZnEt2(C2H4) → ZnEt2 + C2H4", "what": "Loss of C2H4 from diethyl(ethylene)zinc as a neutral molecule, in the gas", "ligands": {"Et": "ethyl", "C2H4": "ethylene"}, "about": "Each species is calculated as one uncharged molecule in vacuum, in its lowest form found, whatever its form in a real solid, liquid or vapour. Molecules are chosen to fill series, and some have never been made.", "series": ["Loss of L from ZnEt2L as a neutral molecule, in the gas", "Loss of C2H4 from Zn(C2H4)Z2 as a neutral molecule, in the gas"], "method": {"program": "The DFT code, in Gaussian basis sets, with all electrons and scalar relativity (X2C).", "structures": "Shapes, conformers and spins were searched with the learned potential OrbMol-v2. The lowest few of each spin were then relaxed in PBE0-D3(BJ), which also gave the harmonic vibrations. That used x2c-TZVPPall on C and H, and the energies' basis on other atoms.", "energies": "Single points on those structures, each with a search for lower electronic states, in x2c-TZVPPall (quadruple zeta from K on) with added diffuse functions, and with no counterpoise correction. Open shells are unrestricted, and so is a singlet where that lowers it. Each species has the spin that is lowest in ωB97M-V, which is the main method. ωB97M(2) is a double hybrid.", "CCSD(T)": "On restricted Hartree–Fock orbitals, in x2c-TZVPPall, plus MP2's change on going to x2c-QZVPPall with added diffuse functions. Hf to Hg instead have cc-pwCVTZ-PP and cc-pwCVQZ-PP, with core potentials. The valence is correlated, with any shells just under it, and the rest is frozen. It isn't extrapolated to a complete basis.", "thermal_terms": "An ideal gas at 1 bar, of rigid rotors with PBE0-D3(BJ)'s unscaled harmonic vibrations. The entropy of modes under about 100 cm⁻¹ is damped by Grimme's formula. Only one conformer counts, so entropies and free energies of floppy molecules are rough. All the methods share these terms, and the spin–orbit shift.", "charges_and_bond_orders": "Intrinsic charges and spin populations come from the DFT code's own form of intrinsic atomic orbitals, and bond orders are Wiberg–Mayer indices in similar orbitals.", "spin_orbit_coupling": "Only degenerate radicals' first-order lowering is counted, from their PBE0 orbitals, or for a free atom from the DFT code's built-in PBE atom."}, "check_against_measurements": "This reaction counts as unchecked, as the check had too few cases like it. On 25 measured binding enthalpies of neutral ligands (mostly CO on transition metals, and amines and ethers on group 13), ωB97M-V is off by a mean of 13 kJ/mol (12%), and misses the marks that were set beforehand.", "check_of_the_search": "Of 139 random reactions that were searched again, with 2.5 times the effort and other random starts, 0 of 263 species and 2 of 32 saddles came out over 4 kJ/mol lower. The largest fall in a barrier was 41 kJ/mol (13%). The reaction enthalpies moved by a mean of 0.1 kJ/mol (0.04%). That leaves out 1 whose repeat hadn't ended.", "products_less_reactants": {"enthalpy_at_298_K_kJ_per_mol": {"ωB97M-V": 12.9, "PBE0-D3(BJ)": 13.2, "r²SCAN-D4": 13.1, "ωB97M(2)": 12.1, "CCSD(T)": 14.0}, "agreement": "The 5 values agree on its sign. They span 2 kJ/mol, or 14% of ωB97M-V's.", "its_parts_kJ_per_mol": {"ωB97M-V electronic energy": 17.9, "spin–orbit shift": 0.0, "PBE0-D3(BJ) zero-point energy": -3.1, "heating to 298 K": -1.9}, "PBE0-D3(BJ)_entropy_at_298_K_J_per_mol_K": 130, "ωB97M-V_Gibbs_energy_at_1_bar_kJ_per_mol": {"298 K": -26, "500 K": -55, "700 K": -84}, "D3(BJ)_dispersion's_part_of_PBE0's_value_kJ_per_mol": 13.2}, "the_broken_bond_in_PBE0-D3(BJ)": {"ligand": "C2H4", "binds": "not bonded to the centre", "distances_Å": {"Zn–C": [3.172, 3.172]}, "sum_of_those_bonds'_orders": 0.0, "ligand's_intrinsic_charge_e": 0.0, "ligand's_Bader_charge_e": 0.02, "electronic_energy_to_part_the_unrelaxed_fragments_kJ_per_mol": 19, "their_relaxation_afterwards_kJ_per_mol": {"the rest": -1, "the ligand": 0}}, "ceilings_on_the_rate": {"method": "A rough ceiling, as no path was searched: the equilibrium constant, times the rate at which the two products would rejoin if every collision of hard spheres 5 Å across did so, and at most kT/h. A barrier to rejoining, a change of spin or the need to line up makes the real rate lower, perhaps by powers of ten. It's the forward rate alone, in the high-pressure limit, so a small molecule at a reactor's pressure can be far slower, and a surface far faster. The rates aren't checked against measurements, and an error of 10 kJ/mol changes one 8-fold at 300 °C. The methods share their entropies, whose error can be tenfold too, and isn't in the spread.", "200 °C": "In every method it's at the cap that kT/h sets, 10^13.0 per s, so the energies don't limit it.", "300 °C": "In every method it's at the cap that kT/h sets, 10^13.1 per s, so the energies don't limit it.", "400 °C": "In every method it's at the cap that kT/h sets, 10^13.1 per s, so the energies don't limit it."}, "species": [{"species": "ZnEt2(C2H4)", "name": "diethyl(ethylene)zinc", "formula": "C6H14Zn", "spin": "singlet", "starts_relaxed": {"by the learned potential": 56, "by DFT, until clearly higher": 5}, "in_PBE0-D3(BJ)": {"bonds_to_the_centre": [{"ligand": "Et", "count": 2, "distances_Å": {"Zn–C": 1.946}, "bond_order": 0.54, "relaxed_force_constant_N_per_m": 212, "ligand's_intrinsic_charge_e": -0.58}, {"ligand": "C2H4", "count": 1, "binds": "not bonded to the centre", "distances_Å": {"Zn–C": [3.172, 3.172]}, "sum_of_those_bonds'_orders": 0.0, "ligand's_intrinsic_charge_e": 0.0}], "angles_degrees": {"C–Zn–C": [175]}, "centre's_charge_e": {"intrinsic": 1.16, "Bader": 0.8}, "dipole_moment_D": 0.58, "highest_filled_level_eV": -6.39, "orbital_gap_eV": 5.74, "zero_point_energy_kJ_per_mol": 475.1, "entropy_at_298_K_J_per_mol_K": 466, "strongest_harmonic_infrared_bands_[cm⁻¹,km/mol]": [[628, 45], [991, 128], [3023, 169], [3080, 80], [3100, 102]], "atoms_Å": "Zn 0.000 0.000 0.000; C -1.656 -1.967 -1.428; C -0.234 -1.421 -1.309; H -2.007 -2.396 -0.486; H -2.371 -1.188 -1.705; H -1.735 -2.754 -2.185; H 0.100 -1.042 -2.282; H 0.455 -2.236 -1.062; C 0.835 2.678 0.885; C 0.348 1.320 1.387; H 0.116 3.144 0.206; H 1.777 2.596 0.336; H 1.004 3.386 1.703; H 1.080 0.901 2.087; H -0.571 1.447 1.970; C -2.469 1.801 -0.848; C -1.718 1.829 -1.939; H -3.230 1.042 -0.702; H -2.354 2.535 -0.059; H -1.831 1.093 -2.726; H -0.962 2.592 -2.087"}}, {"species": "ZnEt2", "name": "diethylzinc (DEZ)", "formula": "C4H10Zn", "spin": "singlet", "starts_relaxed": {"by the learned potential": 32, "by DFT, until clearly higher": 2}, "in_PBE0-D3(BJ)": {"bonds_to_the_centre": [{"ligand": "Et", "count": 2, "distances_Å": {"Zn–C": 1.941}, "bond_order": 0.54, "relaxed_force_constant_N_per_m": 216, "ligand's_intrinsic_charge_e": -0.57}], "angles_degrees": {"C–Zn–C": [179]}, "centre's_charge_e": {"intrinsic": 1.14, "Bader": 0.8}, "dipole_moment_D": 0.19, "highest_filled_level_eV": -6.54, "orbital_gap_eV": 6.18, "zero_point_energy_kJ_per_mol": 337.9, "entropy_at_298_K_J_per_mol_K": 377, "strongest_harmonic_infrared_bands_[cm⁻¹,km/mol]": [[576, 42], [637, 30], [3025, 164], [3084, 71], [3103, 85]], "atoms_Å": "Zn 0.000 0.000 0.000; C -0.057 -0.096 -2.931; C 0.087 0.854 -1.741; H -0.003 0.433 -3.888; H 0.727 -0.857 -2.943; H -1.013 -0.626 -2.916; H -0.689 1.626 -1.784; H 1.038 1.394 -1.808; C -1.222 -1.904 1.866; C -0.102 -0.873 1.731; H -1.123 -2.713 1.138; H -1.236 -2.369 2.857; H -2.208 -1.458 1.711; H -0.213 -0.099 2.498; H 0.866 -1.345 1.932"}}, {"species": "C2H4", "name": "ethylene", "formula": "C2H4", "smiles": "C=C", "spin": "singlet"}], "notes_on_the_results": {"remarks": ["In the lowest form found, C2H4 is only loosely held, over 1.3 times the sum of the covalent radii from the centre."]}, "run_times": ["search over shapes, conformers and spins, with the learned potential OrbMol-v2, 3 runs (6 to 21 atoms): 14 to 124 s each on 4 vCPUs (AMD EPYC, Intel Xeon).", "PBE0-D3(BJ) relaxations and vibrations, in the DFT code (21 atoms): 398 s on 8 vCPUs (AMD EPYC).", "single points in four functionals, with PBE0's charges and bond orders, in the DFT code (21 atoms): 108 s on 8 vCPUs (AMD EPYC).", "PBE0-D3(BJ) relaxations and vibrations, in the DFT code, 2 runs (6 to 15 atoms): 10 to 100 s each on 4 vCPUs (AMD EPYC).", "single points in four functionals, with PBE0's charges and bond orders, in the DFT code, 2 runs (6 to 15 atoms): 17 to 84 s each on 4 vCPUs (AMD EPYC).", "CCSD(T) in a triple-zeta basis, and MP2 in a quadruple-zeta one, in the DFT code, 2 runs (15 to 21 atoms): 62 to 619 s each on 16 vCPUs (AMD EPYC).", "CCSD(T) in a triple-zeta basis, and MP2 in a quadruple-zeta one, in the DFT code (6 atoms): 5 s on 4 vCPUs (AMD EPYC).", "PBE0-D3(BJ) single points of the two unrelaxed fragments, in the DFT code (15 atoms): 13 s on 4 vCPUs (AMD EPYC)."]}